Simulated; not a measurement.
{"formula": "CsZnH3", "space_group": "P2_1/c", "property": "electric field gradients and quadrupole couplings", "method": {"name": "r²SCAN", "program": "dft", "known_error": "In our tests on 74 crystals, 83 quadrupole couplings of various elements lay typically 10% from the measured ones, and within 25% four times in five, though small ones can be far off."}, "notes": ["The gradients are for atoms at rest. Vzz is the tensor's principal value of largest size. A coupling is the size of eQVzz/h, for the isotope's tabulated quadrupole moment Q (Stone, IAEA, INDC(NDS)-0833, 2021). A site's number counts its element's sites in the structure's order.", "Our tests had no ²H.", "The remaining notes are on the crystal's structure and ground state.", "The gap in r²SCAN is typically 20 to 30% too narrow, by our tests."], "values": {"sites": {"Cs": {"Vzz_1e21_V_per_m2": -4.23, "asymmetry": 0.7, "isotope": "133Cs", "quadrupole_coupling_size_MHz": 0.351, "highest_NQR_line_MHz": 0.071}, "Zn": {"Vzz_1e21_V_per_m2": 10.6, "asymmetry": 0.72, "Vzz_axis": "at 89° to the line to its nearest atom, an H", "isotope": "67Zn", "quadrupole_coupling_size_MHz": 31.2, "highest_NQR_line_MHz": 8.64}, "H1": {"Vzz_1e21_V_per_m2": 0.85, "asymmetry": 0.02, "isotope": "2H", "quadrupole_coupling_size_MHz": 0.059, "highest_NQR_line_MHz": 0.044}, "H2": {"Vzz_1e21_V_per_m2": 0.85, "asymmetry": 0.02, "isotope": "2H", "quadrupole_coupling_size_MHz": 0.059, "highest_NQR_line_MHz": 0.044}, "H3": {"Vzz_1e21_V_per_m2": -0.43, "asymmetry": 0.48, "isotope": "2H", "quadrupole_coupling_size_MHz": 0.03, "highest_NQR_line_MHz": 0.026}}}, "structure": {"cell": {"a": 6.742, "b": 5.517, "c": 12.015, "beta": 116.36}, "sites": [["Cs", "4e", 0.2255, 0.2459, 0.181], ["Zn", "4e", 0.3703, 0.6774, 0.968], ["H", "4e", 0.2746, 0.7348, 0.5614], ["H", "4e", 0.2759, 0.7302, 0.3277], ["H", "4e", 0.346, 0.1456, 0.461]], "relaxed_in": "r²SCAN", "starting_structure": "a calculated one from the Alexandria database"}, "ground_state": {"method": "r²SCAN", "program": "dft", "energy_above_hull_meV_per_atom": 0, "magnetic_order": "none"}, "run_times": {"this_property": ["r²SCAN single point with electric field gradients (20 atoms, 108 k-points): 4 s on 16 vCPUs (AMD EPYC)."]}}